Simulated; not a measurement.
{"formula": "ScIr4B4", "space_group": "P4_2/nmc", "property": "orbital make-up of the electronic states", "method": {"name": "r²SCAN, with Löwdin's projections of the states", "program": "our DFT code", "known_error": "In our tests on 61 crystals, our DFT code and VASP agreed within 0.05 eV on a centre and 1 point on a share nine times in ten, but another choice of orbitals often changes a share by 10 to 60% of itself, and typically moves a centre by 0.1 eV, or by 0.3 for an early metal's d and 0.7 for a metal's p."}, "notes": ["Our DFT code projects the states on free atoms' orbitals, made orthogonal by Löwdin's method, and our own script averages over energy, so counts and shares are approximate.", "A shell's centre is the mean energy of the middle 80% of its filled states, over all its element's atoms, and its marks are the means around their 10% and 90% points. Its count includes its share of the bonds, so a formally empty shell has one too.", "Energies are from the Fermi level, and states are counted down to −12 eV, or −17 for Sc 3d and B 2p. A shell may have gaps between its marks, so its centre is a mean and needn't be a level. Weight in a distant band can pull a mark far out, and the centre too.", "Densities of states are of both spins, and are converged to about 5%, except beside narrow peaks and in dips. Those at the Fermi level are averaged over about 0.1 eV, so beside a steep edge they take in its tail.", "The rest of the states lies in shells that aren't named, such as most elements' outer s, or in no orbital, as between the atoms. Most metals' empty p shells aren't projected on, so their neighbours' counts and shares take in part of that weight.", "The d shell of Sc is wide enough to take in part of the neighbours' states, so its weight in the filled states and at the Fermi level can be too high.", "These states are calculated without spin–orbit coupling, which would split Ir 5d."], "caution": "The crystal's structure or ground state is in some doubt; see the notes after the results.", "structure": {"origin_choice": 2, "cell": {"a": 5.344, "c": 7.303}, "sites": [["Sc", "2a", 0.75, 0.25, 0.75], ["Ir", "8g", 0.25, 0.5018, 0.6019], ["B", "8g", 0.25, 0.0765, 0.9009]], "relaxed_in": "r²SCAN", "starting_structure": "a calculated one from the Alexandria database"}, "values": {"filled_shells": {"Sc 3d": {"electrons_per_atom": 1.7, "centre_eV": -2.88, "lower_mark_eV": -7.7, "upper_mark_eV": -0.4}, "Ir 5d": {"electrons_per_atom": 7.8, "centre_eV": -4.16, "lower_mark_eV": -7.6, "upper_mark_eV": -1.4}, "B 2p": {"electrons_per_atom": 2.6, "centre_eV": -5.66, "lower_mark_eV": -9.2, "upper_mark_eV": -1.8}}, "states_at_the_fermi_level_per_eV_per_atom": 0.42, "mean_states_per_eV_per_atom_in_ranges_from_the_fermi_level": {"−1.5 to 0 eV": 0.36, "−0.3 to 0 eV": 0.38, "0 to 0.3 eV": 0.37, "0 to 1.5 eV": 0.41}, "shares_at_the_fermi_level_percent": {"Ir 5d": 57, "B 2p": 18, "Sc 3d": 17, "the rest": 8}, "states_at_the_fermi_level_per_eV_per_atom_of_its_element": {"Sc 3d": 0.63, "Ir 5d": 0.54, "B 2p": 0.17}}, "ground_state": {"method": "r²SCAN", "program": "our DFT code", "energy_above_hull_meV_per_atom": 91, "magnetic_order": "none"}, "notes_on_the_results": {"notes": ["Within 1.5 eV of the Fermi level the density of states, per eV and atom and averaged over about 0.1 eV, is highest (0.66) at the lower end of that range. Within 1.5 eV of the Fermi level it is lowest (0.15) at −0.95 eV.", "The remaining notes are on the crystal's structure and ground state.", "Another structure of this formula, one built by analogy with a form of YIr₄B₄, in space group P4_2/n, lies 27 meV per atom below the crystal."]}, "run_times": {"this_property": ["Our DFT code, r²SCAN single point with density of states (18 atoms, 245 k-points, 1,296-point k-mesh for the density of states): 31 s on 16 vCPUs (Intel Xeon)."]}}